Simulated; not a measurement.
{"formula": "Sc2O", "space_group": "P-3m1", "property": "band gap", "method": {"name": "HSE06, without phonons or spin–orbit coupling", "program": "dft", "known_error": "In our tests HSE06 left no gap in two magnets that are measured to have one of about 1 eV or more."}, "notes": ["The calculation keeps the crystal's symmetry, so it could miss a gap that needs orbitals or charges to order, or atoms to pair.", "The remaining notes are on the crystal's structure and ground state.", "Without a U, r²SCAN can turn an insulating oxide or halide with moments into a metal.", "r²SCAN can give a metal moments that are too large, or that the real one lacks, and can choose the wrong order."], "caution": "The crystal's structure or ground state is in some doubt; see the notes after the results.", "structure": {"cell": {"a": 3.179, "c": 5.276}, "sites": [["Sc", "2d", "1/3", "2/3", 0.2469], ["O", "1a", 0, 0, 0]], "relaxed_in": "r²SCAN", "starting_structure": "a calculated one from the Alexandria database"}, "values": {"band_gap_eV": 0.0, "sizes_of_the_largest_moments_within_atomic_spheres_μB": {"Sc": 0.26}}, "ground_state": {"method": "r²SCAN", "program": "dft", "energy_above_hull_meV_per_atom": 30, "band_gap_eV": 0.0, "magnetic_order": "antiferromagnetic"}, "notes_on_the_results": {"notes": ["The remaining notes are on the crystal's structure and ground state.", "Another structure of this formula, one from OQMD in space group I4_1/amd, lies 30 meV per atom below the crystal."]}, "run_times": {"this_property": ["HSE06 single point with band energies (6 atoms, 225 k-points, bands at 5 k-points, spin-polarised): 27 s on 16 vCPUs (AMD EPYC)."]}}